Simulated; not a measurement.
{"formula": "C16H16O5S", "space_group": "P-1", "property": "band gap", "method": {"name": "HSE06, without phonons or spin–orbit coupling, but for the values that name the coupling", "program": "dft", "known_error": ""}, "notes": ["Coordinates of k are in the reciprocal axes of the conventional cell."], "values": {"band_gap_eV": 3.8, "gap_type": "direct", "valence_top_at": "zone-boundary point k = (0.5, 0, 0.5)", "conduction_bottom_at": "zone-boundary point k = (0.5, 0, 0.5)", "least_direct_gap_eV": 3.8, "band_gap_with_spin_orbit_eV": 3.8}, "structure": {"cell": {"a": 8.413, "b": 9.443, "c": 9.797, "alpha": 75.25, "beta": 84.42, "gamma": 70.13}, "sites": [["C", "2i", 0.0126, 0.0578, 0.2875], ["C", "2i", 0.0385, 0.0155, 0.797], ["C", "2i", 0.0293, 0.5796, 0.1916], ["C", "2i", 0.046, 0.7752, 0.5426], ["C", "2i", 0.1036, 0.8525, 0.6301], ["C", "2i", 0.1597, 0.503, 0.0946], ["C", "2i", 0.2089, 1.0005, 0.7985], ["C", "2i", 0.2156, 0.3415, 0.1167], ["C", "2i", 0.2288, 0.5889, 0.9824], ["C", "2i", 0.2756, 0.8398, 0.6318], ["C", "2i", 0.3275, 0.9141, 0.7166], ["C", "2i", 0.3356, 0.2666, 0.0288], ["C", "2i", 0.3502, 0.5158, 0.8937], ["C", "2i", 0.364, 0.3372, 0.5735], ["C", "2i", 0.4017, 0.3555, 0.917], ["C", "2i", 0.4426, 0.2631, 0.4539], ["H", "2i", -0.0347, 0.701, 0.1424], ["H", "2i", 0.0538, 0.9164, 0.1398], ["H", "2i", 0.0648, 0.4791, 0.7786], ["H", "2i", 0.0878, 0.5752, 0.2883], ["H", "2i", 0.1451, 0.0449, 0.2928], ["H", "2i", 0.1412, 0.7183, 0.4706], ["H", "2i", 0.1639, 0.2746, 0.2051], ["H", "2i", 0.1883, 0.7142, 0.9641], ["H", "2i", 0.2519, 0.0557, 0.865], ["H", "2i", 0.2286, 0.3563, 0.5776], ["H", "2i", 0.3772, 0.1414, 0.0466], ["H", "2i", 0.4068, 0.5815, 0.8085], ["H", "2i", 0.3802, 0.3348, 0.3548], ["H", "2i", 0.3899, 0.4449, 0.5645], ["H", "2i", 0.4283, 0.1488, 0.474], ["H", "2i", 0.459, 0.9038, 0.721], ["O", "2i", 0.0983, 0.2287, 0.453], ["O", "2i", 0.3536, 0.888, 0.1215], ["O", "2i", 0.3711, 0.632, 0.2823], ["O", "2i", 0.3827, 0.7495, 0.5522], ["O", "2i", 0.4342, 0.2263, 0.7038], ["S", "2i", 0.4522, 0.7371, 0.1983]], "relaxed_in": "r²SCAN+rVV10", "starting_structure": "a measured one from the Crystallography Open Database"}, "ground_state": {"method": "r²SCAN+rVV10", "program": "dft", "energy_above_hull_meV_per_atom": 226, "band_gap_eV": 2.97, "magnetic_order": "none"}, "notes_on_the_results": {"notes": ["The conduction bands are as low at the zone-boundary point k = (0.5, 0.5, 0.5), to within 0.01 eV.", "Spin–orbit coupling doesn't change the gap in r²SCAN on this structure, and so is taken not to change HSE06's."]}, "run_times": {"this_property": ["HSE06 single point with band energies (76 atoms, 12 k-points, bands at 6 k-points): 34 s on 32 vCPUs (Intel Xeon).", "r²SCAN single point, 2 runs (76 atoms): 13 s (18 k-points) and 48 s (64 k-points) on 16 vCPUs (Intel Xeon).", "r²SCAN single point with band energies, 2 runs (76 atoms, 18 k-points): 34 s (bands at 52 k-points) and 53 s (bands at 68 k-points) on 16 vCPUs (Intel Xeon).", "r²SCAN+SOC single point with band energies (76 atoms, 18 k-points, with a search for the band edges over many further k-points): 1.8 min on 16 vCPUs (Intel Xeon).", "Together these used 86 vCPU-minutes.", "Of these, the runs added for a study of the band edges with spin–orbit coupling (methods run: r²SCAN, r²SCAN+SOC) used 67 vCPU-minutes.", "A calculation may also rest on runs that weren't added for it."]}}